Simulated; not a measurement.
{"formula": "C16H22CdN4O8", "space_group": "P-1", "property": "refractive index and optical absorption", "method": {"name": "r²SCAN+rVV10 by independent particles, moved to HSE06's gap, without excitons, local fields, phonons or spin–orbit coupling", "program": "dft", "known_error": "In our tests on 54 crystals with direct gaps over 1.2 eV, it missed the refractive index measured below the gap by 3% on average, while Abbe numbers were about a quarter too high, and absorption near the edge was often only half the measured."}, "notes": ["Local fields would lower the index and the absorption most for light polarised perpendicular to its layers. In our tests on four layered semiconductors, that index less the one within the layers was 0.2 to 0.6 too high, so a large birefringence may be half the real one, and a small one many times too small or of the wrong sign.", "The onsets share the error of HSE06's gap. In our tests on 150 semiconductors to which it gave 1 to 4 eV, HSE06 missed the measured gap by 0.3 eV on average, and was up to about 1 eV too narrow in ionic ones.", "Coordinates of k are in the reciprocal axes of the conventional cell.", "The remaining notes are on the crystal's structure and ground state.", "The gap in r²SCAN+rVV10 is typically 20 to 30% too narrow, by our tests."], "structure": {"cell": {"a": 7.261, "b": 8.329, "c": 8.699, "alpha": 94.36, "beta": 112.37, "gamma": 103.57}, "sites": [["N", "2i", 0.0283, 0.5676, 0.4642], ["N", "2i", 0.1414, 0.0174, 0.2908], ["H", "2i", 0.0303, 0.2281, 0.7478], ["H", "2i", 0.1108, 0.5426, 0.2618], ["H", "2i", 0.137, 0.7117, 0.7034], ["H", "2i", 0.1673, 0.7162, 0.0553], ["H", "2i", 0.1777, 0.4513, 0.1347], ["H", "2i", 0.321, 0.8309, 0.9928], ["H", "2i", 0.3247, 0.2623, 0.3501], ["H", "2i", 0.304, 0.5542, 0.9094], ["H", "2i", 0.392, -0.0019, 0.7659], ["H", "2i", 0.4435, 0.4724, 0.8097], ["H", "2i", 0.4992, 0.2601, 0.6589], ["Cd", "1a", 0, 0, 0], ["C", "2i", 0.0878, 0.8769, 0.3463], ["C", "2i", 0.1121, 0.7074, 0.5708], ["C", "2i", 0.1751, 0.8633, 0.5163], ["C", "2i", 0.2858, 0.1515, 0.4025], ["C", "2i", 0.3225, 0.0042, 0.6326], ["C", "2i", 0.3797, 0.15, 0.574], ["C", "2i", 0.3958, 0.2807, 0.0433], ["C", "2i", 0.4575, 0.545, 0.926], ["O", "2i", 0.177, 0.8012, 0.9845], ["O", "2i", 0.1887, 0.5617, 0.1922], ["O", "2i", 0.2184, 0.2732, 0.0431], ["O", "2i", 0.4488, 0.1528, 0.017]], "relaxed_in": "r²SCAN+rVV10", "starting_structure": "a measured one from the Crystallography Open Database"}, "values": {"refractive_index_at_long_wavelengths": 1.76, "electronic_permittivity": 3.13, "refractive_index_at_589_nm": 1.83, "refractive_index_at_589_nm_by_polarisation": {"at 9° from a": 1.6, "nearly perpendicular to the ab plane": 1.73, "at 23° from b": 2.15}, "birefringence_at_long_wavelengths": 0.421, "birefringence_at_589_nm": 0.556, "abbe_number": 12, "onset_of_direct_absorption_at_1_per_μm_eV": 3.34, "onset_above_band_gap_eV": 0.15, "onset_of_direct_absorption_at_10_per_μm_eV": 3.43, "direct_absorption_at_589_nm_per_μm": 0, "efficiency_of_an_ideal_solar_cell_0.5_μm_thick_by_direct_absorption_percent": 2.0}, "ground_state": {"method": "r²SCAN+rVV10", "program": "dft", "energy_above_hull_meV_per_atom": 173, "magnetic_order": "none"}, "notes_on_the_results": {"notes": ["Every transition is moved up by 0.85 eV, which makes the least direct gap 3.27 eV, as in HSE06. The band gap in HSE06 is 3.19 eV, and without phonons nothing is absorbed between the two.", "The transition across r²SCAN+rVV10's least direct gap, at the zone-boundary point k = (0, 0.5, 0), is weak: its Kane energy 2|p|²/m is 0.04 eV, as a mean over polarisations. The first transition at that point whose mean Kane energy is 1 eV or more lies 0.27 eV higher.", "Some polarisation reaches 1 per μm at 3.31 eV, and at 4.79 eV all of them do, a spread of 1.48 eV. The first polarisation lies at 19° from b and the last at 33° from a, 69° apart.", "Up to 10 eV, the mean ε₂, smoothed, has 5 peaks, of which the lowest in energy and the most prominent are 3.4 at 3.6 eV, 1.3 at 5.2 eV, 1.9 at 6.7 eV and 2.1 at 7.4 eV.", "The mean indices, the absorption, its onsets and the efficiency are from n and k averaged over the three principal polarisations, whose permittivities are the eigenvalues of the complex tensor. The electronic permittivity is the mean of those eigenvalues in the static limit, and so needn't be the mean index squared.", "Sunlight (AM1.5G) offers 1.1 mA/cm² above the band gap of 3.19 eV, of which a film 500 nm thick on a mirror, with no reflection at its front, absorbs 0.8 by direct transitions. With only the radiative loss of a perfect absorber with that gap, a film's efficiency would be 2.0%.", "The remaining notes are on the crystal's structure and ground state.", "Its volume ends 5% smaller than in the measured structure from which it began. The calculation leaves out thermal and zero-point expansion."]}, "run_times": {"this_property": ["HSE06 single point with band energies (51 atoms, 24 k-points, bands at 5 k-points): 34 s on 32 vCPUs (AMD EPYC).", "r²SCAN+rVV10 single point with independent-particle optics, 2 runs (51 atoms, 48 k-points): 41 s (1 k-point for the optics, 65 empty bands) and 9.2 min (117 empty bands) on 16 vCPUs (AMD EPYC).", "Together these used 2.9 vCPU-hours."]}}